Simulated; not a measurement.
{"formula": "Sr3Ca2Au", "space_group": "Immm", "property": "relaxed structure and formation energy", "method": {"name": "r²SCAN", "program": "dft", "known_error": "On alloys and other crystals with few anions or none in our tests, it missed measured formation enthalpies by 0.05 eV per atom and volumes by 1.5% on average. Its competing phases and elements may have used any of our builds. Put on one zero, their energies agreed within 0.13 meV per atom in nine of ten, but about one magnetic run in fifty ended in another state."}, "notes": ["A learned potential took the relaxation's first steps, and DFT finished it. No distortion of lower symmetry was looked for, except any that an order of spins or orbitals brings, so the crystal may be unstable against one.", "The values with spin–orbit coupling rest on a further run, with no atom moved. All the others leave it out.", "The hull is built from a list of measured and predicted phases of these elements, in the same method. Most of those were relaxed by a learned potential and then loosely by DFT, which in a few left the potential's cell as it was.", "In our tests the cohesive energies of 22 transition metals missed by 0.4 eV per atom on average, and a compound carries its elements' errors in proportion.", "The states at the Fermi level are averaged over about 0.1 eV.", "A label such as Sr1 counts that element's sites, in the structure's order.", "The formation energy is relative to fcc Sr (ferromagnetic in r²SCAN, unlike the real metal; the moments lower that metal by about 8 meV per Sr atom), fcc Ca and fcc Au.", "Our list of phases has no other structure of this formula, so none was compared."], "structure": {"cell": {"a": 4.242, "b": 6.061, "c": 21.162}, "sites": [["Sr", "2a", 0, 0, 0], ["Sr", "4i", 0, 0, 0.3931], ["Ca", "4i", 0, 0, 0.2049], ["Au", "2d", 0.5, 0, 0.5]], "relaxed_in": "r²SCAN", "before_relaxation": {"source": "a calculated one from the Alexandria database", "space_group": "Immm", "cell": {"a": 4.197, "b": 6.081, "c": 21.127}, "sites": [["Sr", "2a", 0, 0, 0], ["Sr", "4i", 0, 0, 0.391], ["Ca", "4i", 0, 0, 0.2048], ["Au", "2d", 0.5, 0, 0.5]]}}, "values": {"formation_energy_eV_per_atom": -0.258, "energy_above_hull_meV_per_atom": 69, "cohesive_energy_eV_per_atom": 2.42, "band_gap_eV": 0.0, "states_at_fermi_level_per_eV_per_atom": 0.78, "unenhanced_sommerfeld_coefficient_mJ_per_K2_per_mol_of_atoms": 1.85, "density_g_per_cm3": 3.3, "volume_Å3_per_atom": 45.34, "magnetic_order": "none", "formation_energy_with_spin_orbit_eV_per_atom": -0.259, "band_gap_with_spin_orbit_eV": 0.0, "states_at_fermi_level_with_spin_orbit_per_eV_per_atom": 0.82, "dimensions_of_bonding": 3, "is_polar": false, "nearest_neighbours_Å": {"Sr–Au": 3.03, "Sr–Ca": 3.98}, "neighbours": {"Sr1": "2 Au at 3.03 Å (180° apart), 10 Sr (2 at 4.24 and 8 at 4.34 Å) and 2 Ca at 4.34 Å", "Sr2": "2 Au at 3.10 Å (86° apart), 5 Ca (1 at 3.98 and 4 at 4.24 Å) and 6 Sr (2 at 4.24 and 4 at 4.34 Å)", "Ca": "6 Sr (1 at 3.98, 4 at 4.24 and 1 at 4.34 Å) and 6 Ca (4 at 4.16 and 2 at 4.24 Å) [cuboctahedron]", "Au": "6 Sr (2 at 3.03 and 4 at 3.10 Å) [octahedron, angles 86 to 94°]"}, "lowest_mixture_of_other_formulas": [{"formula": "Ca5Au2", "space_group": "C2/c", "share_of_atoms": 0.467, "formation_energy_eV_per_atom": -0.573, "structure_is_from": "the Materials Project"}, {"formula": "Sr", "share_of_atoms": 0.417}, {"formula": "Sr5Au2", "space_group": "C2/c", "share_of_atoms": 0.117, "formation_energy_eV_per_atom": -0.513, "structure_is_by_analogy": true}], "energy_above_that_mixture_meV_per_atom": 69}, "notes_on_the_results": {"notes": ["No lower state came from starting with parallel or opposed spins."]}, "run_times": {"relaxation_and_ground_state": ["The learned potential PET-MAD, first guess at the structure, which DFT may not use (6 atoms): 10 s on 4 vCPUs (AMD EPYC).", "r²SCAN single point, 6 runs: from 11 s (6 atoms, 120 k-points, light settings) to 81 s (12 atoms, 60 k-points, spin-polarised, light settings) on 4 vCPUs (Intel Xeon), summing to 3.4 min.", "r²SCAN single point, 3 runs (12 atoms, 60 k-points, spin-polarised, light settings): 12 to 26 s each on 16 vCPUs, summing to 60 s.", "r²SCAN relaxation, 2 runs (6 atoms, 5 steps): 6 s (200 k-points) and 9 s (336 k-points) on 16 vCPUs (AMD EPYC).", "r²SCAN single point with band energies (6 atoms, 160 k-points, bands at 142 k-points): 13 s on 16 vCPUs (AMD EPYC).", "r²SCAN single point with density of states (6 atoms, 100 k-points, 800-point k-mesh for the density of states): 20 s on 4 vCPUs (AMD EPYC).", "r²SCAN+SOC single point with density of states (6 atoms, 100 k-points, 800-point k-mesh for the density of states): 32 s on 16 vCPUs (Intel Xeon).", "Together these used 48 vCPU-minutes."]}}